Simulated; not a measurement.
{"formula": "CaF2", "space_group": "Fm-3m", "property": "the optical frequencies, with the atoms that move in each", "method": {"name": "lattice dynamics at Γ, starting from the crystal as relaxed in r²SCANh", "program": "our DFT code", "run_in": "r²SCANh", "as_run": ["Our DFT code calculated the vibrations at Γ by perturbation theory in r²SCANh, for the relaxed crystal."], "in_general": "The harmonic frequencies at the zone centre of the primitive cell are calculated in the ground state's own method and magnetic order, for a metal or an insulator. They leave out the longitudinal shift, anharmonicity and the rest of the zone, so they can't show that a crystal is stable. Against 15 or more crystals' measurements, r²SCAN's and HSE06's highest frequency was typically 2 or 3% off, more if soft. Our DFT code gives the force constants, or VASP the forces on displaced atoms, from which our own scripts take them. The scripts impose the crystal's symmetry and the acoustic sum rule, and find the modes."}, "notes": ["Our DFT code calculated the vibrations at Γ by perturbation theory in r²SCANh, for the relaxed crystal."], "structure": {"cell": {"a": 5.433}, "sites": [["Ca", "4a", 0, 0, 0], ["F", "8c", 0.25, 0.25, 0.25]], "relaxed_in": "r²SCANh", "starting_structure": "a measured one from the Crystallography Open Database"}, "values": {"lowest_optical_vibration_at_Γ_in_cm⁻¹": 265, "highest_vibration_at_Γ_without_the_longitudinal_shift_in_cm⁻¹": 330}, "notes_on_the_results": {"notes": ["Optical vibrations at Γ in cm⁻¹, each with the element that has the largest share of its kinetic energy: 265 (×3, 51% F), 330 (×3, 100% F). In a polar crystal these are the transverse frequencies.", "Each element's frequency in cm⁻¹, if one of its atoms moved in every primitive cell, all in step, with the other atoms held, as a root mean square over sites and directions: Ca 185 and F 269. That leaves out the forces between an atom and its own copies, the nearest 3.8 Å away, so an atom that moved alone could be far faster. The root mean square of all the frequencies at Γ, with the three acoustic ones as zero, is 244 cm⁻¹."]}, "run_times": {"this_calculation": ["Our DFT code, r²SCANh DFPT Γ-point phonons with their ground state (3 atoms, 6×6×6 k-mesh): 18 s on 16 vCPUs (Intel Xeon)."]}}